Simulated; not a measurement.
{"title": "PH₃(g) → PH₂* + H*, at the two atoms of one dimer (bare Si and bare Sb) on Si(001)-2×1", "sort": "dissociative adsorption", "process": "epitaxy on Si from the vapour, or its doping, pretreatment or contamination", "equation": "PH₃(g) → PH₂* + H*", "surface": "Si(001)-2×1: rows of dimers, eight to a cell. It is clean. The site is the two atoms of one dimer (Si and Sb), which are bare. In the equation, * marks a group on the surface.", "molecules": ["phosphine"], "series": [{"series": "dissociative adsorption, as the site's atoms change (reaction: PH₃(g) → PH₂* + H*; crystal: Si; face: (001)-2×1; cover of the other sites: none; site: the two atoms of one dimer)", "what_changes": "the site's atoms", "here": "at the two atoms of one dimer (bare Si and bare Sb)"}, {"series": "dissociative adsorption, as the reaction changes (crystal: Si; face: (001)-2×1; cover of the other sites: none; at the two atoms of one dimer (bare Si and bare Sb))", "what_changes": "the reaction", "here": "PH₃(g) → PH₂* + H*"}], "method": {"slab": "The slab has 7 atomic layers, and was built at the bulk's r²SCAN+rVV10 lattice constants. Its lowest two layers are held, as is the underside's ending of H. The top's reconstruction and cover were chosen, and weren't tested against others. For this record DFT relaxed all but the 64 held atoms of the slab's 144 (Si₁₁₁SbH₃₂), in a periodic cell of 15.37 by 15.37 Å at 90° (2.36 nm²) that is 25 Å high.", "dft": "Plane-wave PAW DFT in our DFT code, with a cutoff of 510 eV (around which the plane waves fade out), the single k-point (0.25, 0.25), Gaussian smearing of 0.02 eV and a dipole correction. Each gas is one molecule in a box, at the same cutoff. Structures were converged on r²SCAN+rVV10's own forces, to 0.03 eV/Å unless a doubt says otherwise, by our optimiser, in which a learned potential only chooses the next point. Each energy is then a single point with a search for lower electronic states, magnetic ones included. The values in HSE06-D3(BJ), rev-vdW-DF2 and RPBE are such single points on r²SCAN+rVV10's structures, and not those methods' own minima or saddles. RPBE has no dispersion term, so can put a state that dispersion binds, as it does a large adsorbed molecule, far too high.", "search": "Paths were searched with the potential PET-MAD (PET-MAD-S 1.6, learned from r²SCAN without spin), with D3(BJ) added. From 2 choices of reacting atoms it relaxed 214 poses with the bonds half made, tried to climb from 29 of them to saddles, and drove the bonds from 20 other starts, and found 34 paths, repeats included. The choices were of these sorts: PH₂ goes to the Si atom and H to the Sb atom; PH₂ goes to the Sb atom and H to the Si atom. Some of those tries were on this slab with its other bare atoms of group IV capped by H, since the potential can let them catch the fragments. A saddle from there was only a first guess on the bare slab. One of the lowest paths was then tried in DFT. Each saddle has a negative curvature in DFT, and was followed down on both sides. A lower path, or another reaction altogether, may exist. Any barrier between the gas and the path's start wasn't searched for in DFT.", "zero_point_terms": "They are harmonic, from the vibrations of 10 atoms at and around the reacting bonds, with all the others held. Each is for r²SCAN+rVV10's own states, and needn't suit a method whose value is between others. ", "warnings": "The optimiser's points go through the program's interface for dynamics, which can warn of a trajectory's energy whenever the search jumps to an unrelated structure. A real change of electronic state at a given structure shows against its single point, and is then listed as a doubt."}, "known_errors": ["This sort of step missed our check against measurements. Against 3 measured activation energies of hydrides' and HCl's sticking on Si(001) and Ge(001), with zero-point terms added and the lowest of our mechanisms for each, r²SCAN+rVV10 was off by 0.33 eV on average (98% of their mean size), and too low in each. On the same structures the error was 0.26 eV (77%) in HSE06-D3(BJ), 0.21 eV (62%) in rev-vdW-DF2, 0.19 eV (57%) in RPBE. An apparent activation energy of sticking is only a rough measure of the saddle's energy from the gas.", "In 94 random steps of this kind, a second search with two to four times the tries found a path more than 0.1 eV lower, or one with no barrier, in 6, where barriers averaged 1.0 eV. Six slower ones hadn't ended, and neither search can find a mechanism that wasn't among its routes.", "On our structures, mostly of non-metals, VASP's single points repeated 133 of r²SCAN+rVV10's barriers to 0.008 eV on average (1% of their mean size), and 159 reaction energies to 0.012 eV (1%). A finer k-mesh moved such values by under 0.01 eV on average (under 1%), and by 0.17 eV at most.", "Energies are electronic ones, extrapolated to no smearing, with no zero-point, thermal or entropy terms and no spin–orbit coupling. They hold for this slab and coverage, and the slab's size wasn't varied for this case."], "doubts": ["Some of these results are doubtful; see the notes after them."], "reacting_bonds": {"site_and_mechanism": "PH₂ goes to the Si atom and H to the Sb atom", "bonds_to_form": ["P145–Si11", "H146–Sb12"], "bonds_to_break": ["P145–H146"]}, "outcome": "One saddle was found on the path.", "values": [{"quantity": "barrier", "definition": "The energy of the saddle less that of the adsorbed complex. The path itself starts 0.08 eV above the latter, and no barrier between those two was calculated.", "eV": {"r²SCAN+rVV10": 1.45, "HSE06-D3(BJ)": 1.57, "rev-vdW-DF2": 1.3, "RPBE": 1.32}, "agreement": "The slab's 3 methods with dispersion span 0.27 eV, or 19% of r²SCAN+rVV10's value.", "zero_point_term_to_add_eV": {"r²SCAN+rVV10": -0.13}}, {"quantity": "saddle's energy from the gas", "definition": "The energy of the saddle less that of the reactants apart. It's negative where the saddle lies below the gas's level.", "eV": {"r²SCAN+rVV10": 0.22, "HSE06-D3(BJ)": 0.2, "rev-vdW-DF2": 0.24, "RPBE": 0.69}, "agreement": "The slab's 3 methods with dispersion agree on the sign, and span 0.04 eV, or 18% of r²SCAN+rVV10's value. RPBE, without dispersion, has the same sign as r²SCAN+rVV10.", "zero_point_term_to_add_eV": {"r²SCAN+rVV10": -0.04}}, {"quantity": "reverse barrier", "definition": "The energy of the saddle less that of the path's end.", "eV": {"r²SCAN+rVV10": 0.83, "HSE06-D3(BJ)": 0.91, "rev-vdW-DF2": 0.77, "RPBE": 0.78}, "agreement": "The slab's 3 methods with dispersion span 0.14 eV, or 17% of r²SCAN+rVV10's value.", "zero_point_term_to_add_eV": {"r²SCAN+rVV10": -0.05}}, {"quantity": "adsorption energy", "definition": "The energy of the adsorbed complex less that of the reactants apart. It's negative where the gas binds, before it reacts. Only places near the reacting sites were searched.", "eV": {"r²SCAN+rVV10": -1.23, "HSE06-D3(BJ)": -1.38, "rev-vdW-DF2": -1.07, "RPBE": -0.63}, "agreement": "The slab's 3 methods with dispersion agree on the sign, and span 0.31 eV, or 25% of r²SCAN+rVV10's value. RPBE, without dispersion, has the same sign as r²SCAN+rVV10.", "zero_point_term_to_add_eV": {"r²SCAN+rVV10": 0.09}}, {"quantity": "reaction energy", "definition": "The energy of the path's end less that of the reactants apart. It's negative where the step releases energy. The product is the minimum in which this path ends, and may not be the lowest.", "eV": {"r²SCAN+rVV10": -0.6, "HSE06-D3(BJ)": -0.72, "rev-vdW-DF2": -0.53, "RPBE": -0.08}, "agreement": "The slab's 3 methods with dispersion agree on the sign, and span 0.19 eV, or 32% of r²SCAN+rVV10's value. RPBE, without dispersion, has the same sign as r²SCAN+rVV10.", "zero_point_term_to_add_eV": {"r²SCAN+rVV10": 0.02}}, {"quantity": "reaction energy to the lowest product found", "definition": "The same equation's energy, to the lowest product of a separate search over sites and conformers, which a learned potential proposed and DFT relaxed. No path to that product was calculated. This case's series take this value. Its route or site, before it relaxed: PH₂ goes to the Sb atom and H to the Si atom. In it Si11 is bonded to H146, Si27, Si23 and Sb12; Sb12 is bonded to P145, Si24, Si28 and Si11; P145 is bonded to H148, H147 and Sb12; H146 is bonded to Si11.", "eV": {"r²SCAN+rVV10": -0.74, "HSE06-D3(BJ)": -0.84, "rev-vdW-DF2": -0.61, "RPBE": -0.24}, "agreement": "The slab's 3 methods with dispersion agree on the sign, and span 0.23 eV, or 31% of r²SCAN+rVV10's value. RPBE, without dispersion, has the same sign as r²SCAN+rVV10."}], "rate_constants": {"about": "log₁₀ of rates in s⁻¹ over one saddle at one site, by harmonic transition-state theory. Each takes its method's energies, and r²SCAN+rVV10's quantum vibrations of the atoms that the zero-point terms cover, with those under 50 cm⁻¹ raised to that. The spread is that of the methods with dispersion. It isn't the whole error, since tunnelling, other paths, anharmonic motion and the other atoms' entropy are left out. None is given where a barrier is too low for the theory, or from a molecule that the method binds by under 3kT. They haven't been checked against measurements, and aren't rates of growth or etching.", "tables": [{"of": "From the gas over the saddle. It's for a free site and an ideal gas at 1 Torr, and holds while adsorbed molecules mostly desorb again. None is given where they would mostly fill the site.", "rates": [{"celsius": 400, "log10_per_second": {"r²SCAN+rVV10": 0.6, "HSE06-D3(BJ)": 0.8, "rev-vdW-DF2": 0.5, "RPBE": -2.9}, "spread_in_decades": 0.3}, {"celsius": 600, "log10_per_second": {"r²SCAN+rVV10": 1.1, "HSE06-D3(BJ)": 1.3, "rev-vdW-DF2": 1.0, "RPBE": -1.6}, "spread_in_decades": 0.3}, {"celsius": 800, "log10_per_second": {"r²SCAN+rVV10": 1.4, "HSE06-D3(BJ)": 1.6, "rev-vdW-DF2": 1.4, "RPBE": -0.8}, "spread_in_decades": 0.2}, {"celsius": 1000, "log10_per_second": {"r²SCAN+rVV10": 1.7, "HSE06-D3(BJ)": 1.8, "rev-vdW-DF2": 1.7, "RPBE": -0.2}, "spread_in_decades": 0.1}]}, {"of": "From the adsorbed complex over the saddle. The molecule can desorb instead, so this doesn't rank gases by how readily they react. ", "rates": [{"celsius": 400, "log10_per_second": {"r²SCAN+rVV10": 2.6, "HSE06-D3(BJ)": 1.7, "rev-vdW-DF2": 3.7, "RPBE": 3.5}, "spread_in_decades": 2.0}, {"celsius": 600, "log10_per_second": {"r²SCAN+rVV10": 4.9, "HSE06-D3(BJ)": 4.2, "rev-vdW-DF2": 5.8, "RPBE": 5.6}, "spread_in_decades": 1.6}, {"celsius": 800, "log10_per_second": {"r²SCAN+rVV10": 6.4, "HSE06-D3(BJ)": 5.8, "rev-vdW-DF2": 7.1, "RPBE": 7.0}, "spread_in_decades": 1.3}, {"celsius": 1000, "log10_per_second": {"r²SCAN+rVV10": 7.4, "HSE06-D3(BJ)": 6.9, "rev-vdW-DF2": 8.0, "RPBE": 7.9}, "spread_in_decades": 1.1}]}, {"of": "Backwards from the path's end over the saddle.", "rates": [{"celsius": 400, "log10_per_second": {"r²SCAN+rVV10": 6.7, "HSE06-D3(BJ)": 6.1, "rev-vdW-DF2": 7.1, "RPBE": 7.1}, "spread_in_decades": 1.0}, {"celsius": 600, "log10_per_second": {"r²SCAN+rVV10": 8.1, "HSE06-D3(BJ)": 7.6, "rev-vdW-DF2": 8.4, "RPBE": 8.3}, "spread_in_decades": 0.8}, {"celsius": 800, "log10_per_second": {"r²SCAN+rVV10": 8.9, "HSE06-D3(BJ)": 8.5, "rev-vdW-DF2": 9.2, "RPBE": 9.1}, "spread_in_decades": 0.7}, {"celsius": 1000, "log10_per_second": {"r²SCAN+rVV10": 9.5, "HSE06-D3(BJ)": 9.2, "rev-vdW-DF2": 9.7, "RPBE": 9.7}, "spread_in_decades": 0.5}]}]}, "notes": ["HSE06-D3(BJ)'s values are less sure, since the program warned of the surface before the step, the saddle, the path's end and the adsorbed complex (dispersion reference change, gap may close)."], "states": {"about": "All of these are r²SCAN+rVV10's, unless a key names another method. An atom's number is its place in the cell, and a bonded neighbour is any atom within about 1.3 times the sum of the covalent radii, which at a saddle can be a mere contact. Energies count from the surface before the step, with any arriving gas far away. An imaginary wavenumber is from DFT's curvature along a direction that the optimiser's model gave, so its size is a lower limit. Stiff vibrations are the harmonic ones above 1300 cm⁻¹, of the atoms around the reacting bonds alone. Bader's charges are left out where their basins were doubtful, and on a slab with covalent bonds between like atoms, where their signs can mislead. Löwdin's are on another scale, and are too positive by the electrons that their orbitals miss, as their mean shows. Atoms' moments are Hirshfeld's. A slab's gap and edges are those of the whole thin slab at its k-points, surface states and underside included, so they aren't the material's own. Those points omit Γ, so they can overstate even the slab's gap, and serve only to compare states. Where a molecule has no bound empty level, its LUMO is a state of its box. The dipole is the whole cell's, and is positive where its positive end is on top.", "in_order": [{"state": "the surface before the step", "is": "a minimum", "bonded_neighbours_Å": {"Si11": "Si27 2.34, Si23 2.34, Sb12 2.65", "Sb12": "Si24 2.62, Si28 2.62, Si11 2.65"}, "loewdin_charges_e": {"Si11": 0.03, "Sb12": 0.14, "mean of all atoms": 0.04}, "moments_muB": {"cell": 1.0, "Si11": 0.58}, "gap_eV": {"r²SCAN+rVV10": 0.49, "HSE06-D3(BJ)": 0.82}, "band_edges_from_the_vacuum_eV": {"r²SCAN+rVV10": {"highest_filled": -5.18, "lowest_empty": -4.69}, "HSE06-D3(BJ)": {"highest_filled": -5.3, "lowest_empty": -4.48}}, "dipole_e_Å": -0.27}, {"state": "the arriving gas", "is": "a molecule of PH₃", "lengths_Å": {"P145–H146": 1.42}, "stiff_vibrations_per_cm": [2395, 2403, 2405], "bonded_neighbours_Å": {"P145": "H146 1.42, H147 1.42, H148 1.42", "H146": "P145 1.42"}, "loewdin_charges_e": {"P145": 0.06, "H146": 0.04, "mean of all atoms": 0.05}, "homo_lumo_gap_eV": {"r²SCAN+rVV10": 6.77, "HSE06-D3(BJ)": 6.92}}, {"state": "the adsorbed complex", "is": "a minimum off the path, the lowest that was found with the gas whole, which may lie at another site", "energy_eV": -1.23, "lengths_Å": {"P145–H146": 1.41, "P145–Si16": 2.29, "P145–Si32": 3.6}, "stiff_vibrations_per_cm": [2374, 2455, 2467], "bonded_neighbours_Å": {"Si16": "P145 2.29, Si28 2.35, Si32 2.36, Si15 2.42", "Si32": "Si47 2.34, Si16 2.36, Si4 2.38, Si48 2.38", "P145": "H147 1.41, H146 1.41, H148 1.41, Si16 2.29", "H146": "P145 1.41"}, "loewdin_charges_e": {"Si16": 0.11, "Si32": 0.03, "P145": 0.47, "H146": 0.08, "mean of all atoms": 0.04}, "moments_muB": {"cell": 1.0, "Si11": 0.59}, "gap_eV": {"r²SCAN+rVV10": 0.45, "HSE06-D3(BJ)": 0.79}, "dipole_e_Å": 0.21, "other_bonds_since_the_reactants": "Si16–P145 formed"}, {"state": "the path's start", "is": "a minimum", "energy_eV": -1.15, "lengths_Å": {"P145–Si11": 2.29, "H146–Sb12": 4.25, "P145–H146": 1.41}}, {"state": "the saddle", "is": "a saddle", "energy_eV": 0.22, "lengths_Å": {"P145–Si11": 2.28, "H146–Sb12": 1.95, "P145–H146": 1.82}, "angles_deg": {"H146–P145–Si11": 84, "P145–H146–Sb12": 119}, "imaginary_wavenumber_per_cm": 794, "stiff_vibrations_per_cm": [2318, 2402], "bonded_neighbours_Å": {"Si11": "P145 2.28, Si23 2.34, Si27 2.35, Sb12 2.63", "Sb12": "H146 1.95, Si24 2.59, Si28 2.61, Si11 2.63", "P145": "H148 1.42, H147 1.43, H146 1.82, Si11 2.28", "H146": "P145 1.82, Sb12 1.95"}, "loewdin_charges_e": {"Si11": 0.11, "Sb12": 0.25, "P145": 0.14, "H146": 0.03, "mean of all atoms": 0.04}, "moments_muB": {"cell": 1.0, "Si16": 0.18, "Si8": 0.16, "Si3": 0.11}, "gap_eV": {"r²SCAN+rVV10": 0.16, "HSE06-D3(BJ)": 0.28}, "dipole_e_Å": 0.01}, {"state": "the path's end", "is": "a minimum", "energy_eV": -0.6, "lengths_Å": {"P145–Si11": 2.27, "H146–Sb12": 1.7, "P145–H146": 4.02}, "stiff_vibrations_per_cm": [1941, 2325, 2356], "bonded_neighbours_Å": {"Si11": "P145 2.27, Si23 2.36, Si27 2.36, Sb12 2.65", "Sb12": "H146 1.70, Si24 2.58, Si28 2.58, Si11 2.65", "P145": "H148 1.42, H147 1.43, Si11 2.27", "H146": "Sb12 1.70"}, "loewdin_charges_e": {"Si11": 0.17, "Sb12": 0.44, "P145": 0.0, "H146": -0.01, "mean of all atoms": 0.04}, "moments_muB": {"cell": 1.0, "Si16": 0.19, "Si8": 0.14, "Si3": 0.12}, "gap_eV": {"r²SCAN+rVV10": 0.14, "HSE06-D3(BJ)": 0.24}, "dipole_e_Å": -0.17}]}, "structures": {"about": "Positions in Å of the reacting groups and the atoms that hold them, with the vacuum along +z. The slab is periodic in its plane, so two bonded atoms may be printed a cell apart. The minima and saddles are r²SCAN+rVV10's.", "the path's start": "Si11 8.35 7.69 14.74; Sb12 10.91 7.69 15.43; Si23 7.80 5.64 13.73; Si24 11.42 5.76 13.72; Si27 7.80 9.74 13.73; Si28 11.42 9.61 13.72; P145 7.18 7.74 16.71; H146 7.40 6.69 17.62; H147 5.77 7.70 16.50; H148 7.35 8.89 17.50", "the saddle": "Si11 8.24 7.68 14.85; Sb12 10.85 7.68 15.20; Si23 7.79 5.65 13.78; Si24 11.44 5.66 13.68; Si27 7.79 9.72 13.78; Si28 11.45 9.73 13.70; P145 8.24 7.59 17.13; H146 10.04 7.39 16.94; H147 6.95 7.30 17.66; H148 8.29 8.98 17.43", "the path's end": "Si11 8.10 7.69 14.97; Sb12 10.75 7.68 15.08; Si23 7.80 5.68 13.78; Si24 11.45 5.63 13.68; Si27 7.80 9.70 13.78; Si28 11.45 9.74 13.68; P145 7.39 7.55 17.12; H146 11.38 7.68 16.65; H147 6.04 7.39 16.70; H148 7.27 8.97 17.25"}, "notes_on_the_results": {"doubts": ["In the adsorbed complex the molecule is bonded to Si16, outside the named site. So a value that counts from or to that complex isn't this site's own.", "The program warned of the lowest product in HSE06-D3(BJ) (dispersion reference change)."]}, "run_times": ["relaxations with the learned potential PET-MAD and D3(BJ) (144 atoms): 79 s on 8 vCPUs (AMD EPYC).", "r²SCAN+rVV10 relaxation in our DFT code, with the learned potential PET-MAD choosing the steps, 14 runs (144 to 148 atoms): 331 to 1,530 s each on 16 vCPUs (AMD EPYC, Intel Xeon).", "r²SCAN+rVV10 single point in our DFT code, with a search for lower electronic states, 17 runs (144 to 148 atoms): 114 to 806 s each on 16 vCPUs (AMD EPYC, AMD EPYC 9755, Intel Xeon, Intel Xeon Platinum 8375C).", "search for the step's paths with the learned potential PET-MAD and D3(BJ), 2 runs (148 to 162 atoms): 1,737 to 4,729 s each on 16 vCPUs (AMD EPYC).", "r²SCAN+rVV10 relaxation of a molecule in our DFT code, with the learned potential PET-MAD choosing the steps, 2 runs (4 atoms): 12 to 22 s each on 8 vCPUs (AMD EPYC).", "r²SCAN+rVV10 single point of a molecule in our DFT code, with a search for lower electronic states (4 atoms): 16 s on 8 vCPUs (AMD EPYC).", "r²SCAN+rVV10 search for saddles and their ends in our DFT code, with the learned potential PET-MAD choosing the steps (148 atoms): 2,266 s on 16 vCPUs (AMD EPYC).", "search for the lowest product with the learned potential PET-MAD and D3(BJ) (148 atoms): 420 s on 16 vCPUs (AMD EPYC).", "rev-vdW-DF2 single point in our DFT code, with a search for lower electronic states, 2 runs (144 to 148 atoms): 135 to 247 s each on 16 vCPUs (Intel Xeon, Intel Xeon Platinum 8375C).", "RPBE single point in our DFT code, with a search for lower electronic states, 2 runs (144 to 148 atoms): 94 to 154 s each on 16 vCPUs (AMD EPYC, Intel Xeon 6975P-C).", "HSE06-D3(BJ) single point in our DFT code, with a search for lower electronic states (148 atoms): 22 s on one H100.", "rev-vdW-DF2 single point of a molecule in our DFT code, with a search for lower electronic states (4 atoms): 9 s on 8 vCPUs (AMD EPYC).", "RPBE single point of a molecule in our DFT code, with a search for lower electronic states (4 atoms): 6 s on 8 vCPUs (AMD EPYC).", "HSE06-D3(BJ) single point of a molecule in our DFT code, with a search for lower electronic states (4 atoms): 10 s on 8 vCPUs (AMD EPYC).", "HSE06-D3(BJ) single point in our DFT code, with a search for lower electronic states (144 atoms): 23 s on one H200.", "rev-vdW-DF2 single points on 3 structures in our DFT code, with a search for lower electronic states (148 atoms): 644 s on 16 vCPUs (AMD EPYC).", "RPBE single points on 3 structures in our DFT code, with a search for lower electronic states (148 atoms): 1,279 s on 16 vCPUs (Intel Xeon).", "HSE06-D3(BJ) single points on 3 structures in our DFT code, with a search for lower electronic states (148 atoms): 75 s on one H200.", "r²SCAN+rVV10 force constants by finite differences in our DFT code, 4 runs (144 to 148 atoms): 1,305 to 4,470 s each on 16 vCPUs (AMD EPYC, Intel Xeon).", "r²SCAN+rVV10 force constants by finite differences in our DFT code (4 atoms): 36 s on 8 vCPUs (AMD EPYC)."]}